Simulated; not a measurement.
{"formula": "TiNbPd2", "space_group": "P4/mmm", "property": "orbital make-up of the electronic states", "method": {"name": "r²SCAN, with Löwdin's projections of the states", "program": "our DFT code", "known_error": "In our tests on 61 crystals, our DFT code and VASP agreed within 0.05 eV on a centre and 1 point on a share nine times in ten, but another choice of orbitals often changes a share by 10 to 60% of itself, and typically moves a centre by 0.1 eV, or by 0.3 for an early metal's d and 0.7 for a metal's p."}, "notes": ["Our DFT code projects the states on free atoms' orbitals, made orthogonal by Löwdin's method, and our own script averages over energy, so counts and shares are approximate.", "A shell's centre is the mean energy of the middle 80% of its filled states, over all its element's atoms, and its marks are the means around their 10% and 90% points. Its count includes its share of the bonds, so a formally empty shell has one too.", "Energies are from the Fermi level, and states are counted down to −12 eV, or −17 for Ti 3d and Nb 4d. A shell may have gaps between its marks, so its centre is a mean and needn't be a level. Weight in a distant band can pull a mark far out, and the centre too.", "Densities of states are of both spins, and are converged to about 5%, except beside narrow peaks and in dips. Those at the Fermi level are averaged over about 0.1 eV, so beside a steep edge they take in its tail.", "The rest of the states lies in shells that aren't named, such as most elements' outer s, or in no orbital, as between the atoms. Most metals' empty p shells aren't projected on, so their neighbours' counts and shares take in part of that weight.", "The remaining notes are on the crystal's structure and ground state.", "r²SCAN can give a metal moments that are too large, or that the real one lacks, and can choose the wrong order."], "caution": "The crystal's structure or ground state is in some doubt; see the notes after the results.", "structure": {"cell": {"a": 2.813, "c": 7.962}, "sites": [["Ti", "1a", 0, 0, 0], ["Nb", "1b", 0, 0, 0.5], ["Pd", "2h", 0.5, 0.5, 0.2414]], "relaxed_in": "r²SCAN", "starting_structure": "a calculated one from the Alexandria database"}, "values": {"filled_shells": {"Ti 3d": {"electrons_per_atom": 2.8, "centre_eV": -1.83, "lower_mark_eV": -4.7, "upper_mark_eV": -0.2}, "Nb 4d": {"electrons_per_atom": 4.2, "centre_eV": -2.17, "lower_mark_eV": -5.0, "upper_mark_eV": -0.4}, "Pd 4d": {"electrons_per_atom": 9.2, "centre_eV": -3.79, "lower_mark_eV": -5.1, "upper_mark_eV": -2.1}}, "states_at_the_fermi_level_per_eV_per_atom": 0.87, "mean_states_per_eV_per_atom_in_ranges_from_the_fermi_level": {"−1.5 to 0 eV": 0.89, "−0.3 to 0 eV": 0.95, "0 to 0.3 eV": 0.81, "0 to 1.5 eV": 0.92}, "shares_at_the_fermi_level_percent": {"Nb 4d": 36, "Ti 3d": 34, "Pd 4d": 18, "the rest": 12}, "states_at_the_fermi_level_per_eV_per_atom_of_its_element": {"Ti 3d": 1.18, "Nb 4d": 1.25, "Pd 4d": 0.31}}, "ground_state": {"method": "r²SCAN", "program": "our DFT code", "energy_above_hull_meV_per_atom": 69, "magnetic_order": "antiferromagnetic", "kind_of_order_is_decided_in_this_method": false}, "notes_on_the_results": {"notes": ["Within 1.5 eV of the Fermi level the density of states, per eV and atom and averaged over about 0.1 eV, is highest (1.30) at +1.10 eV. Within 1.5 eV of the Fermi level it is lowest (0.63) at +0.50 eV.", "The remaining notes are on the crystal's structure and ground state.", "The magnetic order is undecided, since the lowest states are too close to rank with confidence."]}, "run_times": {"this_property": ["Our DFT code, r²SCAN single point with density of states (8 atoms, 507 k-points, 2,645-point k-mesh for the density of states, spin-polarised): 24 s on 16 vCPUs (AMD EPYC)."]}}